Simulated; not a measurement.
{"formula": "Tb5S7", "space_group": "C2/m", "property": "orbital make-up of the electronic states", "method": {"name": "r²SCAN, with Löwdin's projections of the states", "program": "our DFT code", "known_error": "In our tests on 61 crystals, our DFT code and VASP agreed within 0.05 eV on a centre and 1 point on a share nine times in ten, but another choice of orbitals often changes a share by 10 to 60% of itself, and typically moves a centre by 0.1 eV, or by 0.3 for an early metal's d and 0.7 for a metal's p."}, "notes": ["Our DFT code projects the states on free atoms' orbitals, made orthogonal by Löwdin's method, and our own script averages over energy, so counts and shares are approximate.", "A shell's centre is the mean energy of the middle 80% of its filled states, over all its element's atoms, and its marks are the means around their 10% and 90% points. Its count includes its share of the bonds, so a formally empty shell has one too.", "Energies are from the Fermi level, and states are counted down to −17 eV. A shell may have gaps between its marks, so its centre is a mean and needn't be a level. Weight in a distant band can pull a mark far out, and the centre too.", "Densities of states are of both spins, and are converged to about 5%, except beside narrow peaks and in dips. Those at the Fermi level are averaged over about 0.1 eV, so beside a steep edge they take in its tail.", "The rest of the states lies in shells that aren't named, such as most elements' outer s, or in no orbital, as between the atoms. Most metals' empty p shells aren't projected on, so their neighbours' counts and shares take in part of that weight.", "The d shell of Tb is wide enough to take in part of the neighbours' states, so its weight in the filled states and at the Fermi level can be too high.", "The remaining notes are on the crystal's structure and ground state.", "Tb is calculated as trivalent, with its 4f electrons held in the core, so their moment and levels are left out. Its PAW file is pslibrary's, regenerated with an added f projector that was set by agreement with VASP."], "structure": {"cell": {"a": 12.893, "b": 3.821, "c": 11.633, "beta": 104.68}, "sites": [["Tb", "2a", 0, 0, 0], ["Tb", "4i", 0.1118, 0, 0.4213], ["Tb", "4i", 0.3003, 0, 0.1882], ["S", "2d", 0, 0.5, 0.5], ["S", "4i", 0.0417, 0, 0.785], ["S", "4i", 0.2592, 0, 0.6475], ["S", "4i", 0.3409, 0, 0.9488]], "relaxed_in": "r²SCAN", "starting_structure": "a calculated one from the Materials Project"}, "values": {"filled_shells": {"Tb 5d": {"electrons_per_atom": 1.9, "centre_eV": null, "lower_mark_eV": null, "upper_mark_eV": -2.0}, "S 3p": {"electrons_per_atom": 4.7, "centre_eV": -4.36, "lower_mark_eV": -5.8, "upper_mark_eV": -3.1}}, "states_at_the_fermi_level_per_eV_per_atom": 0.11, "mean_states_per_eV_per_atom_in_ranges_from_the_fermi_level": {"−1.5 to 0 eV": 0.056, "−0.3 to 0 eV": 0.11, "0 to 0.3 eV": 0.16, "0 to 1.5 eV": 0.41}, "shares_at_the_fermi_level_percent": {"Tb 5d": 83, "S 3p": 11, "the rest": 6}, "states_at_the_fermi_level_per_eV_per_atom_of_its_element": {"Tb 5d": 0.22, "S 3p": 0.021}}, "ground_state": {"method": "r²SCAN", "program": "our DFT code", "energy_above_hull_meV_per_atom": 0, "magnetic_order_without_4f_moments": "none"}, "notes_on_the_results": {"notes": ["Part of Tb 5d lies far down, among the s bands, which pull its lower mark down to −13.3 eV, and can pull its centre too, which comes out at −5.39 eV, so neither is given as a value.", "Within 1.5 eV of the Fermi level the density of states, per eV and atom and averaged over about 0.1 eV, is highest (0.73) at +1.35 eV. Unaveraged, it is under 0.002, as in a gap or a very light band, from about −2.28 to −1.08 eV."]}, "run_times": {"this_property": ["Our DFT code, r²SCAN single point with density of states (12 atoms, 400 k-points, 1,944-point k-mesh for the density of states): 47 s on 16 vCPUs (AMD EPYC)."]}}